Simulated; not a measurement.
{"film": "amorphous In–Ga–Zn oxide (In:Ga:Zn = 3:1:1)", "defect": "one added H", "method": "Plane-wave PAW DFT in VASP 6.6.1, with the potentials In_d, Ga_d_GW, Zn, O and H, at 450 eV, in a periodic amorphous cell of about 72 metal atoms, made self-consistent at the one k-point (¼, ¼, ¼). Each run begins with a rough one in PBEsol, which in a charged cell gives a BRMIX warning, as it starts from neutral atoms. Every run is a single point at a structure that r²SCAN relaxed in our DFT code, in a cell that a learned potential had quenched. A defect's structure is a minimum from a search about one site. It needn't be the lowest there, nor its charge the stable one. The cell has one defect for about 100 O, and a uniform background cancels any charge. Its O are matched to the perfect film's by the least movement, which also names any vacant site, and a distance from the defect is from the nearest of that site and its H. r²SCAN and LAK are meta-GGAs, and HSE06 is a screened hybrid. A shift is a core electron's binding energy, as XPS sees it, less its element's mean in the perfect cell. An initial-state shift has no hole, and is that of the depth of r²SCAN's 1s level, for the metals too. A shift with the hole comes from the cost in total energy of taking an electron from one atom's O 1s, In 3d, Ga 2p or Zn 2p shell and out of the cell, while the valence electrons relax, without spin, and the atoms and the other core electrons are held. That cost less the 1s level's depth is set against its mean over eight O, or two atoms of that metal, drawn at random from the perfect cell, and the difference is added to the initial-state shift. A defect's cell is aligned with the perfect one on the levels of the half of the atoms that lie furthest from the defect. The atoms described are any hydroxyl's O, the nearest metal to any H on metal and, where electrons are trapped, the nearby metal or pair of metals whose spheres gain most s electrons in r²SCAN. Beside an H, those must also match the metals that hold the electrons in our DFT code. If that leaves no O or no metal, the most changed one is added, which is that within 4 Å whose 1s level the defect moves most, up or down. In, Ga and Zn count as bonded to O within 2.65, 2.35 and 2.5 Å, and to H within 2.45, 2.2 and 2.25, and H to O within 1.3.", "film's_making": "The film is modelled by 8 cubic, periodic and stoichiometric cells of 168 atoms, with no surface and no hydrogen of their own. A learned potential cooled each from a melt, at 10 K/ps from 1,900 to 700 K, at no pressure. r²SCAN relaxed the cells to zero pressure, though a cube keeps a shear stress of about 1 GPa, and aged them: it put a vacancy (neutral, and +2) or a proton at each O, or a hydride beside each metal atom, relaxed, undid that and relaxed again, and kept any form that was over 0.04 eV lower with no O–O or metal–metal bond. A wider search can still find lower ones. A sputtered or ALD film isn't made so, and its structure may differ.", "known_errors": "An initial-state shift can have the wrong sign beside a defect: in our first 450 or so defects, r²SCAN's hole added 0.4 to 1.0 eV at a hydroxyl, and took 0.3 to 1.0 eV from a metal with trapped electrons, 0.2 ± 0.1 from a hydride's metal and 0.1 ± 0.2 from an O beside a vacancy. Beside a charged defect that was alone, with no free carriers, the shifts would be roughly 0.2 eV higher for each positive charge and lower for each negative one, which can be 100% of them, and that isn't added. The few drawn atoms leave the zero of the shifts with a hole unsure by about 0.04 eV, or 8% of a shift of 0.5 eV. In five defects' cells, a cutoff of 600 eV or four k-points moved r²SCAN's shifts by at most 0.01 eV, or 2% of their mean size. Between gases, such shifts were within about 5% of those of PySCF with all electrons, though each metal had only two or three gases. No larger cell was tried, and no second code has repeated a film.", "lab_check": "Against hydroxyls' measured O 1s shifts in eight crystalline hydroxides and oxyhydroxides, r²SCAN's were 14% (0.16 eV) off on average, mostly too small, which passes our bar of 25%. LAK's and HSE06's were 12% off. In amorphous InGaZnO₄, ZnGa₂O₄ and ZnAl₂O₄, seven separations of O 1s from a metal's line, less the same in that metal's own oxide, were 92% (0.23 eV) off in r²SCAN, which misses that bar, though the sources themselves scatter by 0.1 to 0.3 eV. The shifts of metal–metal bonds in GaSe and InSe had the right sign and were 33% too small, but are too few for a test. No shift at a vacancy or a hydride was checked.", "series": "XPS shifts: added H atoms in amorphous In–Ga–Zn oxide (In:Ga:Zn = 3:1:1)", "cell": {"name": "cell 2, site 160", "atoms_with_no_defect": "In42 Ga14 Zn14 O98", "side_Å": 12.91, "film's_density_g/cm³": 6.27}, "charge": "+1", "hydrogen_is": "a hydroxyl", "atoms_within_4_Å_of_the_defect_or_described_below,_by_their_numbers_in_this_cell,_xyz_in_Å": "H 168: 0.00 0.00 0.00; O 113: -0.46 0.34 0.78; O 160: -0.98 1.17 -1.81; O 145: 1.98 1.19 -0.54; In 28: 1.00 1.60 1.71; In 2: -2.03 1.92 -0.19; In 26: -1.88 -1.09 1.98; O 137: 0.31 -1.73 -2.50; In 14: 0.92 1.72 -2.39; In 31: -1.43 -0.70 -2.69; O 82: -3.22 0.50 0.79; O 121: 1.23 -0.08 3.16; O 124: -2.72 -2.25 0.47; Ga 55: 3.51 0.26 -1.03; O 83: -1.71 0.48 3.33; O 92: -1.48 3.21 1.36; O 104: 3.27 -1.43 -1.66; In 23: 1.58 -2.23 2.88; O 86: -0.56 -2.15 3.31", "atoms": [{"line": "O 1s of atom 113", "is": "a hydroxyl's O", "neighbours_(and_how_many_O_each_metal_has)": "In at 2.14 Å (6 O), In at 2.34 Å (6 O), In at 2.43 Å (5 O); H at 0.969 Å", "from_the_defect_Å": 0.97, "in_the_perfect_film": "In at 2.06 Å (6 O), In at 2.15 Å (5 O), In at 2.19 Å (5 O)", "moved_from_there_Å": 0.14, "initial-state_shift_in_r²SCAN_eV": 1.19, "of_which_the_change_from_the_perfect_film_eV": 1.64, "shift_with_the_hole_eV": {"r²SCAN": 1.93, "LAK": 2.05, "HSE06": 1.97}}, {"line": "In 3d of atom 2", "is": "the most changed metal within 4 Å", "neighbours": "O at 2.07, 2.10, 2.10, 2.14 and 2.43 Å; nearest metal Ga at 3.38 Å", "from_the_defect_Å": 2.8, "in_the_perfect_film": "O at 2.07, 2.10, 2.12, 2.19 and 2.22 Å; nearest metal Ga at 3.40 Å", "moved_from_there_Å": 0.12, "initial-state_shift_in_r²SCAN_eV": 0.54, "of_which_the_change_from_the_perfect_film_eV": 0.48, "shift_with_the_hole_eV": {"r²SCAN": 0.54, "LAK": 0.55, "HSE06": 0.57}}], "other_atoms_within_4_Å": {"columns": "the atom (and its neighbours), its distance from the defect in Å, its initial-state shift in r²SCAN, and the change in that from the perfect film, in eV", "rows": ["O 160 (In3) 2.37 0.46 0.31", "O 145 (In2GaZn) 2.37 0.55 0.52", "In 28 (6 O) 2.54 0.52 0.44", "In 26 (6 O, was 5 O) 2.94 0.24 0.23", "O 137 (In2Ga, was In4) 3.06 -0.53 -0.51", "In 14 (5 O, was 6 O) 3.09 0.38 0.30", "In 31 (5 O) 3.12 0.03 -0.15", "O 82 (In3Ga) 3.35 0.50 0.20", "O 121 (In4) 3.40 -0.23 0.04", "O 124 (In2Ga, was In2Ga2) 3.57 -0.26 -0.22", "Ga 55 (4 O, was 5 O) 3.67 0.12 0.35", "O 83 (In3) 3.77 -0.42 0.25", "O 92 (In2Ga) 3.79 0.53 0.29", "O 104 (InGa2) 3.94 0.48 0.44", "In 23 (5 O) 3.97 0.21 0.01", "O 86 (In4) 3.99 0.07 0.04"]}, "initial-state_shifts_in_r²SCAN_of_the_cell's_97_O_other_than_a_hydroxyl's": {"mean_change_from_the_perfect_film_of_the_10_within_4_Å_eV": 0.14, "greatest_eV": {"here": 0.71, "at_the_same_sites_in_the_perfect_film": 0.88}, "number_over_+0.8_eV": {"here": 0, "at_the_same_sites_in_the_perfect_film": 1}}, "rough_addition_to_the_shifts_beside_the_defect_if_it_were_alone,_with_no_background_or_free_carriers,_as_a_point_charge_in_the_film's_calculated_static_permittivity_eV": 0.19, "mean_seconds_for_one_hole_on_16_vCPUs,_with_the_last_two_starting_from_r²SCAN's_orbitals": {"the start in PBEsol": 260, "r²SCAN": 390, "LAK": 501, "HSE06": 2645}, "run_times": ["r²SCAN ground state, with core levels and field gradients, in VASP, 2 runs (168 to 169 atoms): 664 to 711 s each on 16 vCPUs (AMD EPYC).", "single points with a core hole in r²SCAN, then LAK, then HSE06, in VASP, 2 runs (169 atoms): 2,802 to 4,794 s each on 16 vCPUs (AMD EPYC, Intel Xeon).", "LAK ground state, with core levels and field gradients, in VASP (169 atoms): 1,194 s on 16 vCPUs (Intel Xeon).", "HSE06 ground state, with core levels and field gradients, in VASP (169 atoms): 2,850 s on 16 vCPUs (Intel Xeon)."]}